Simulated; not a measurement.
{"formula": "TlAgSeS", "space_group": "I2_12_12_1", "property": "band gap", "method": {"name": "HSE06, without phonons or spin–orbit coupling, but for the values that name the coupling", "program": "dft", "known_error": "In our tests on 80 compounds of Cu or Ag, HSE06 missed the measured gap by 0.35 eV on average, and was usually too narrow."}, "notes": ["The change that spin–orbit coupling makes to the gap is from HSE06 made self-consistent with it.", "The remaining notes are on the crystal's structure and ground state.", "r²SCAN+rVV10 puts Cu's and Ag's filled d levels too high, so such a compound's gap is typically 0.6 to 1.1 eV too narrow, and can close."], "caution": "Some of these results are doubtful; see the notes after them.", "values": {"band_gap_eV": 0.21, "gap_type": "direct", "valence_top_at": "Γ", "conduction_bottom_at": "Γ", "least_direct_gap_eV": 0.21, "band_gap_with_spin_orbit_eV": 0.19, "least_direct_gap_with_spin_orbit_eV": 0.19}, "structure": {"cell": {"a": 5.885, "b": 6.115, "c": 11.934}, "sites": [["Tl", "4c", 0, 0.25, 0.1267], ["Ag", "4c", 0, 0.25, 0.6066], ["Se", "4a", 0.7274, 0, 0.25], ["S", "4b", 0.25, 0.0069, 0]], "relaxed_in": "r²SCAN+rVV10", "starting_structure": "a calculated one from the Open Quantum Materials Database"}, "ground_state": {"method": "r²SCAN+rVV10", "program": "dft", "energy_above_hull_meV_per_atom": 33, "band_gap_eV": 0.0, "band_gap_with_spin_orbit_eV": 0.0, "magnetic_order": "none"}, "notes_on_the_results": {"notes": ["In so narrow a gap the coupling may have inverted the bands, which this calculation doesn't check."]}, "run_times": {"this_property": ["HSE06 single point with band energies, 7 runs (8 atoms, bands at 4 k-points): from 21 s (75 k-points) to 35 s (48 k-points) on 16 vCPUs, summing to 3.5 min.", "HSE06 single point, 2 runs (8 atoms): 16 s (48 k-points) and 28 s (75 k-points) on 16 vCPUs (Intel Xeon).", "HSE06+SOC single point with band energies, 3 runs (8 atoms, 48 k-points): from 5.1 min (bands at 4 k-points) to 6.8 min (bands at 2 k-points) on 16 vCPUs (Intel Xeon), summing to 18 min.", "Together these used 5.8 vCPU-hours."]}}